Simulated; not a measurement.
{"formula": "Ti6Co5Rh", "space_group": "Immm", "property": "Bader charges", "method": {"name": "r²SCAN, with Bader's analysis of the density", "program": "our DFT code", "known_error": "In our tests on over 100 crystals, our DFT code's and VASP's mean charges of an element differed by 0.01 e in the median, and by about 0.3 e at most, in perchlorates, where our DFT code's match a calculation with all the electrons."}, "notes": ["Sites are numbered by element in the order of the structure's list, and are given only where an element's atoms differ by 0.05 e or more.", "A Bader charge is not an oxidation state: in a salt it's usually smaller, and in an alloy it also counts how the atoms share the space.", "Our own script averages the atoms' charges, and gives any maximum of the density on a bond between two like atoms of a non-metal or metalloid to those atoms.", "Electrons between the atoms, as in an electride, count as an atom's unless the density has a maximum there.", "The remaining notes are on the crystal's structure and ground state.", "r²SCAN puts the magnetic metals Cr, Fe and Co too low in energy beside many of their compounds, so one that has been made can seem unstable, most of all where that element is among its competing phases.", "r²SCAN can give a metal moments that are too large, or that the real one lacks, and can choose the wrong order."], "values": {"mean_charges_e": {"Ti": 1.34, "Co": -1.24, "Rh": -1.83}, "charges_of_unlike_sites_e": {"Co1": -1.19, "Co2": -1.32, "Co3": -1.19}, "mean_basin_volumes_Å3": {"Ti": 9.9, "Co": 16.7, "Rh": 21.0}}, "structure": {"cell": {"a": 4.252, "b": 6.018, "c": 12.769}, "sites": [["Ti", "4g", 0, 0.2435, 0], ["Ti", "8l", 0, 0.2532, 0.3306], ["Co", "2b", 0, 0.5, 0.5], ["Co", "4i", 0, 0, 0.1659], ["Co", "4j", 0.5, 0, 0.3341], ["Rh", "2c", 0.5, 0.5, 0]], "relaxed_in": "r²SCAN", "starting_structure": "a calculated one from the Alexandria database"}, "ground_state": {"method": "r²SCAN", "program": "our DFT code", "energy_above_hull_meV_per_atom": 1, "magnetic_order": "ferromagnetic"}, "run_times": {"this_property": ["Our DFT code, r²SCAN single point with Bader charges (12 atoms, 540 k-points, spin-polarised): 42 s on 16 vCPUs (AMD EPYC)."]}}